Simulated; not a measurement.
{"formula": "BaAu8Bi3", "space_group": "P3m1", "property": "orbital make-up of the electronic states", "method": {"name": "r²SCAN, with Löwdin's projections of the states", "program": "our DFT code", "known_error": "In our tests on 61 crystals, our DFT code and VASP agreed within 0.05 eV on a centre and 1 point on a share nine times in ten, but another choice of orbitals often changes a share by 10 to 60% of itself, and typically moves a centre by 0.1 eV, or by 0.3 for an early metal's d and 0.7 for a metal's p."}, "notes": ["Our DFT code projects the states on free atoms' orbitals, made orthogonal by Löwdin's method, and our own script averages over energy, so counts and shares are approximate.", "A shell's centre is the mean energy of the middle 80% of its filled states, over all its element's atoms, and its marks are the means around their 10% and 90% points. Its count includes its share of the bonds, so a formally empty shell has one too.", "Energies are from the Fermi level, and states are counted down to −12 eV, or −17 for Ba 5p, Bi 6s and Bi 6p. A shell may have gaps between its marks, so its centre is a mean and needn't be a level. Weight in a distant band can pull a mark far out, and the centre too.", "Densities of states are of both spins, and are converged to about 5%, except beside narrow peaks and in dips. Those at the Fermi level are averaged over about 0.1 eV, so beside a steep edge they take in its tail.", "The empty d shell of Ba is projected on for the shares, and not for the counts.", "The d shell of Ba is wide enough to take in part of the neighbours' states, so its weight at the Fermi level can be too high.", "These states are calculated without spin–orbit coupling, which would split Au 5d, Ba 5p and Bi 6p."], "caution": "Some of these results are doubtful; see the notes after them.", "structure": {"cell": {"a": 5.727, "c": 9.577}, "sites": [["Ba", "1a", 0, 0, 0], ["Au", "1b", "1/3", "2/3", 0.0652], ["Au", "1b", "1/3", "2/3", 0.5674], ["Au", "3d", 0.166, 0.834, 0.3169], ["Au", "3d", 0.5013, 0.4987, 0.8162], ["Bi", "1a", 0, 0, 0.5926], ["Bi", "1c", "2/3", "1/3", 0.1789], ["Bi", "1c", "2/3", "1/3", 0.5402]], "relaxed_in": "r²SCAN", "starting_structure": "a calculated one from the Alexandria database"}, "values": {"filled_shells": {"Ba 5p": {"electrons_per_atom": 6.0, "centre_eV": -13.65, "lower_mark_eV": -13.7, "upper_mark_eV": -12.5}, "Au 5d": {"electrons_per_atom": 9.7, "centre_eV": -4.42, "lower_mark_eV": -5.9, "upper_mark_eV": -2.8}, "Bi 6s": {"electrons_per_atom": 2.0, "centre_eV": -10.99, "lower_mark_eV": -12.7, "upper_mark_eV": -4.9}, "Bi 6p": {"electrons_per_atom": 3.3, "centre_eV": -3.18, "lower_mark_eV": -6.8, "upper_mark_eV": -0.6}}, "states_at_the_fermi_level_per_eV_per_atom": 0.23, "mean_states_per_eV_per_atom_in_ranges_from_the_fermi_level": {"−1.5 to 0 eV": 0.37, "−0.3 to 0 eV": 0.22, "0 to 0.3 eV": 0.31, "0 to 1.5 eV": 0.38}, "shares_at_the_fermi_level_percent": {"Bi 6p": 34, "Au 5d": 14, "Ba 5d": 9, "Bi 6s": 2, "the rest": 41}, "states_at_the_fermi_level_per_eV_per_atom_of_its_element": {"Ba 5d": 0.25, "Au 5d": 0.048, "Bi 6s": 0.017, "Bi 6p": 0.32}}, "ground_state": {"method": "r²SCAN", "program": "our DFT code", "energy_above_hull_meV_per_atom": 71, "magnetic_order": "none"}, "notes_on_the_results": {"notes": ["Within 1.5 eV of the Fermi level the density of states, per eV and atom and averaged over about 0.1 eV, is highest (0.65) at −0.85 eV. It stays above half of that from −1.08 to −0.58 eV. Within 1.5 eV of the Fermi level it is lowest (0.20) at −0.15 eV.", "The rest of the states lies in shells that aren't named, such as most elements' outer s, or in no orbital, as between the atoms. At the Fermi level it is so large that the named shells are a poor description. Most metals' empty p shells aren't projected on, so their neighbours' counts and shares take in part of that weight.", "The remaining notes are on the crystal's structure and ground state.", "Spin–orbit coupling takes the ground state's density of states at the Fermi level from 0.23 to 0.30 per eV per atom."]}, "run_times": {"this_property": ["Our DFT code, r²SCAN single point with density of states, 2 runs (12 atoms, 196 k-points, 1,183-point k-mesh for the density of states): 41 s each on 16 vCPUs (AMD EPYC).", "Of these, the runs added for the analysis of the shells (methods run: r²SCAN) used 11 vCPU-minutes.", "Of these, the runs added for the analysis of the Fermi level (methods run: r²SCAN) used 11 vCPU-minutes.", "A calculation may also rest on runs that weren't added for it."]}}